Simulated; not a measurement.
{"formula": "Co2MnAl", "space_group": "Fm-3m", "property": "dilute substitutional solute", "of": {"solute": "Ta"}, "method": {"name": "r²SCAN supercell, relaxed in a fixed cell and corrected for its strain", "program": "dft", "known_error": "In pure non-magnetic metals, plain r²SCAN missed 22 measured heats of solution by 0.13 eV on average and up to 0.5, 32 changes of volume by 0.6 Å³ and up to 3.8, with transition metals' the worst, and 18 bindings with a vacancy by 0.07 eV and up to 0.2, and all three heats at saturation were 0.3 to 0.7 eV too high; no compound was checked; no magnet was checked in this functional."}, "notes": ["One atom of Ta took the place of one of Mn or Al or Co in a ferromagnetic supercell of 64 atoms that repeats every 9.8 Å, and the atoms were relaxed in the fixed cell. Each of three unlike sites was calculated.", "The remaining notes are on the crystal's structure and ground state.", "r²SCAN puts the magnetic metals Cr, Fe and Co too low in energy beside many of their compounds, so one that has been made can seem unstable, most of all where that element is among its competing phases.", "r²SCAN can give a metal moments that are too large, or that the real one lacks, and can choose the wrong order."], "structure": {"cell": {"a": 5.661}, "sites": [["Co", "8c", 0.25, 0.25, 0.25], ["Mn", "4a", 0, 0, 0], ["Al", "4b", 0.5, 0.5, 0.5]], "relaxed_in": "r²SCAN", "starting_structure": "a calculated one from the Materials Project"}, "values": {"replaces": "Mn", "heat_of_solution_from_its_element_eV": -1.08, "chemical_potential_of_the_replaced_atom_for_that_heat_from_its_element_eV": -0.3, "heat_of_solution_at_saturation_eV": -0.14, "change_of_volume_Å3_per_solute_atom": 7.3, "solute_moment_μB": -0.2}, "ground_state": {"method": "r²SCAN", "program": "dft", "energy_above_hull_meV_per_atom": 8, "magnetic_order": "ferromagnetic"}, "notes_on_the_results": {"notes": ["Its heat of solution on Mn is −1.08 eV, counted from bcc Ta (space group Im-3m), so dissolving it gives off heat. That is for the growth of the host that favours the solute most, with a chemical potential, counted from the element at 0 K, of −0.30 eV for Mn, in equilibrium with solid MnCo₂ from our own calculations and solid Mn₂Co from our own calculations. The heat would be −0.86 eV on Al and 1.40 eV on Co, in the growth that favours each. At saturation the heat on Mn is −0.14 eV, with chemical potentials, counted from the elements at 0 K, of −0.94 eV for Ta and −0.30 eV for Mn, in equilibrium with solid CoAl from the Materials Project, solid MnCo₂ from our own calculations, solid Mn₂Co from our own calculations and solid TaMnCo₄Al₂ from our own calculations. That heat depends on how stable solid MnCo₂, solid Mn₂Co and solid TaMnCo₄Al₂ really are, for which only a predicted structure was used. With little or no cost even then, it may dissolve far beyond the dilute limit, or form a compound that isn't listed.", "With the Ta on Mn, relaxing moves the nearest atoms: 8 Co by 0.02 Å outwards; 6 Al by 0.04 Å outwards. The Ta stays on the site, and as nearest neighbours has 8 Co at 2.47 Å and 6 Al at 2.88 Å. By the cell's stress and the host's bulk modulus, each atom of Ta would swell the crystal by 7.3 Å³, or 64% of a mean atom's volume. For the fixed cell's strain, 0.03 eV has been taken off its energy there. For a large misfit, larger cells changed the heats by up to 0.2 eV in our three tests, and may change them by more. The Ta has a moment of 0.22 μB, against the host's. It changes the crystal's net moment by −3.09 μB.", "On Al the Ta would change the volume by +7.6 Å³, has a moment of 0.29 μB against the host's, and has 8 Co at 2.47 Å and 6 Mn at 2.87 Å. On Co it would change the volume by +13.0 Å³, has a moment of 0.20 μB against the host's, and has 4 Mn at 2.54 Å, 4 Al at 2.62 Å and 6 Co at 2.77 Å.", "No site between the atoms was calculated. Each cell was relaxed again after the Ta had been pushed 0.3 Å off its place, so that no symmetry could hold it. That gained no more than 0.02 eV. A lower form may still have been missed. Zero-point motion and the entropy of vibrations are left out."]}, "run_times": {"this_property": ["Choice of a supercell: 2 s on 16 vCPUs (AMD EPYC).", "r²SCAN single point (4 atoms, 3,456 k-points, spin-polarised): 10 s on 4 vCPUs (AMD EPYC).", "r²SCAN single point, 2 runs (4 atoms, 3,456 k-points, spin-polarised): 10 to 13 s each on 4 vCPUs (AMD EPYC).", "r²SCAN single point, 9 runs (64 atoms, spin-polarised): from 19 s (3×3×3 k-mesh) to 1.8 min (6×6×6 k-mesh) on 16 vCPUs, summing to 6.5 min.", "r²SCAN relaxation in a fixed cell, 9 runs (64 atoms, 3×3×3 k-mesh, spin-polarised): from 26 s to 3.5 min (both of those: 5 steps) on 16 vCPUs (AMD EPYC), summing to 13 min.", "Together these used 5.3 vCPU-hours.", "Its runs, timed or not, include those on the perfect crystal, but not any shared ones behind its elements' energies and its competing phases."]}}